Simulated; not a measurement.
{"formula": "LaCo2In5", "space_group": "Immm", "property": "plasma frequency and Fermi velocity", "method": {"name": "r²SCAN", "program": "The DFT code and BoltzTraP2 26.3.1", "known_error": "In our tests on 28 metals, its plasma frequencies missed the measured ones by 13% in the median and were mostly too high, most of all in the magnets Fe and FeSn, at 1.7 and 2.6 times the measured."}, "notes": ["BoltzTraP2 interpolated the bands from 1298 irreducible k-points. The sums over the Fermi surface are at 300 K, without spin–orbit coupling, averaged over magnetic domains. The plasma frequency is Drude's, unscreened. All electrons are taken to have one mean free path λ, which isn't calculated. Correlations that make electrons heavier are left out.", "These are the figures of the magnetic order that is given, and can change much with that order.", "The remaining notes are on the crystal's structure and ground state.", "r²SCAN puts the magnetic metals Cr, Fe and Co too low in energy beside many of their compounds, so one that has been made can seem unstable, most of all where that element is among its competing phases.", "r²SCAN can give a metal moments that are too large, or that the real one lacks, and can choose the wrong order."], "structure": {"cell": {"a": 4.305, "b": 7.731, "c": 10.472}, "sites": [["La", "2a", 0, 0, 0], ["Co", "4j", 0.5, 0, 0.2563], ["In", "2d", 0.5, 0, 0.5], ["In", "8l", 0, 0.1947, 0.3423]], "relaxed_in": "r²SCAN", "starting_structure": "a guess, made by putting other elements into a structure that a learned potential had relaxed, and scaling its cell"}, "values": {"plasma_frequency_eV": 2.31, "rms_fermi_velocity_1e5_m_per_s": 3.17, "resistivity_times_mean_free_path_1e-16_ohm_m2": 32.2, "lowest_plasma_frequency_eV": 1.86, "highest_plasma_frequency_eV": 2.57, "resistivity_times_mean_free_path_along_best_axis_1e-16_ohm_m2": 28.1, "resistivity_times_mean_free_path_along_worst_axis_1e-16_ohm_m2": 42.3}, "ground_state": {"method": "r²SCAN", "program": "dft", "energy_above_hull_meV_per_atom": 125, "magnetic_order": "antiferromagnetic"}, "notes_on_the_results": {"notes": ["The plasma frequency is 2.57 eV along a, 2.43 along c and 1.86 along b, with a root mean square of 2.31. On their own k-mesh, these sums have 0.44 states per eV and atom at the Fermi level.", "The resistivity times λ is 28.1 × 10⁻¹⁶ Ω m² along a, 29.4 along c and 42.3 along b, with a harmonic mean of 32.2."]}, "run_times": {"this_property": ["r²SCAN single point with band energies, 9 runs (16 atoms, 294 k-points, spin-polarised): from 52 s (bands at 64 k-points) to 2.3 min (bands at 320 k-points) on 16 vCPUs (AMD EPYC), summing to 15 min.", "BoltzTraP2, band interpolation and Boltzmann transport, 4 runs (16 atoms): from 5 s (12 bands, 64 irreducible k-points) to 11 s (14 bands, 1,298 irreducible k-points) on 4 vCPUs (AMD EPYC), summing to 28 s.", "Together these used 3.9 vCPU-hours."]}}